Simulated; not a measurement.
{"material": "amorphous Al₅₀Si₅₀ oxynitride with 38% N", "family": "silicate glasses and oxynitrides", "design": {"base": "Al", "second": "Si", "second_percent": 50, "third": null, "third_percent": 0, "fourth": null, "fourth_percent": 0, "nitrogen": 38}, "nominal_atomic_percent": {"Al": 20.24, "N": 22.62, "O": 36.9, "Si": 20.24}, "method": "One cell of this glass, which learned potentials quenched from the melt and DFT then relaxed. One cell's values scatter about the glass's. Springs kept the hot anions from pairing. So fast a quench leaves more disorder than a real glass has, and the composition may really crystallise or unmix. VASP then calculated the cells in r²SCAN+rVV10 at one k-point, without spin. A cell counts as relaxed if no force is over 0.15 eV/Å. A learned potential proposes how the ions follow a strain or a field, and directions in which it slides are pinned. That can leave one cell's modulus a fifth too high. The moduli are Voigt's averages, an upper bound. Neighbours are counted within 1.32 times the cation's usual distance to its three nearest anions, and their means are over the cations. The mean bond length averages each kind of bond's median. The formation energy is from the elements' crystals and molecules, whose runs had their own cutoff and k-meshes, with no correction. The electrons' responses are plain r²SCAN's. The spectrum is of independent electrons on a finer mesh, with the empty bands raised by HSE06's shift. Tauc's line is fitted where α is 30,000 to 200,000 per cm, and no gap is given where it ends well below the cells' lowest transitions. The index is at 633 nm, from ε∞ in a finite field, with that spectrum's dispersion.", "check_against_measurements": {"summary": "Against measurements on dense films and bulk glasses of oxides and oxynitrides, this method's mean error, and its root-mean-square error in a change, were: density 1% low and 5% (45 cases); Young's modulus 18% low and 21% (29 cases); index 1% high and 3% (34 cases); dielectric constant κ 3% low and 37% (76 cases); Tauc gap 13% low and 23% (31 cases, and 1 with no value). Over amorphous materials of all sorts, they were 1% high and 2% for 50 bond lengths, and 1% high and 13% for 53 coordination numbers. No formation energy or thermal conductivity was compared.", "properties": {"density": {"bar": "met", "least_change_taken_as_resolved": "12%"}, "Young's modulus": {"bar": "missed, with an error in a change of 21% (23% among films), against a bar of 11% and 64% for predicting no change", "least_change_taken_as_resolved": "26%"}, "refractive index": {"bar": "missed, with an error in a change of 4.1% among films, against a bar of 3.5% and 19% for predicting no change", "least_change_taken_as_resolved": "7%"}, "dielectric constant κ": {"bar": "missed, with an error in a change of 37% (45% among films), against a bar of 15% and 90% for predicting no change", "least_change_taken_as_resolved": "57%"}, "Tauc gap": {"bar": "missed, with an error in a change of 23%, against a bar of 9% and 39% for predicting no change", "least_change_taken_as_resolved": "26%"}, "mean bond length": {"bar": "missed, with an error in a change of 2.7% among films, against a bar of 2% and 22% for predicting no change", "least_change_taken_as_resolved": "4%"}, "mean coordination number": {"bar": "missed, with an error in a change of 13% (15% among films), against a bar of 10% and 69% for predicting no change", "least_change_taken_as_resolved": "17%"}}}, "atoms_in_the_cell": {"Al": 20, "N": 22, "O": 37, "Si": 20}, "density_g_per_cm3": 2.786, "youngs_modulus_gpa": 143.484, "mean_coordination": 4.1, "mean_bond_length_angstrom": 1.745, "formation_energy_ev_per_atom": -2.287, "static_dielectric_constant": 7.238, "refractive_index": 1.741, "tauc_gap_ev": 5.304, "bulk_modulus_gpa": 111.849, "shear_modulus_gpa": 55.779, "electronic_dielectric_constant": 2.973, "hse06_gap_between_levels_at_gamma_ev": 4.524, "failures": [], "structure_from_the_learned_potential": {"cubic_cell_side_angstrom": 10.616, "positions_angstrom": {"Al": [[5.763, 10.455, 9.798], [0.961, 2.351, 5.156], [8.877, 5.796, 9.648], [7.248, 3.899, 2.561], [7.821, 8.459, 0.3], [5.727, 6.653, 3.174], [1.461, 1.698, 8.289], [3.543, 0.934, 3.026], [8.939, 10.221, 5.162], [9.777, 3.204, 1.046], [0.835, 10.468, 4.496], [1.385, 4.428, 2.322], [5.795, 9.387, 4.266], [3.23, 6.645, 8.457], [6.132, 2.969, 7.121], [8.534, 6.988, 6.924], [0.332, 6.625, 7.824], [8.811, 2.65, 9.322], [0.152, 7.44, 4.833], [9.999, 9.406, 2.379]], "N": [[6.651, 3.551, 0.9], [4.186, 1.916, 1.576], [9.1, 1.696, 0.268], [4.53, 8.887, 5.535], [0.87, 2.887, 1.568], [0.7, 8.449, 1.398], [8.71, 10.178, 6.996], [1.921, 1.365, 3.832], [7.903, 9.917, 9.751], [2.022, 7.16, 4.672], [10.122, 9.09, 4.179], [6.464, 0.72, 0.652], [6.621, 2.282, 3.089], [1.877, 7.688, 7.891], [6.898, 5.684, 9.55], [7.588, 7.871, 8.188], [10.314, 0.951, 5.518], [2.191, 0.31, 1.335], [0.853, 10.579, 7.982], [2.614, 2.255, 9.621], [5.971, 10.023, 7.961], [1.709, 2.705, 6.783]], "O": [[6.721, 5.214, 3.64], [2.806, 5.019, 2.989], [9.236, 5.766, 7.944], [6.298, 8.27, 3.103], [4.494, 6.506, 4.334], [8.936, 7.086, 0.549], [0.46, 3.801, 4.163], [2.706, 9.419, 3.358], [7.515, 6.679, 5.579], [3.681, 6.572, 10.099], [7.286, 10.458, 4.482], [3.0, 4.762, 8.164], [6.249, 4.521, 6.361], [9.332, 4.157, 10.186], [9.895, 1.96, 8.119], [4.751, 4.012, 9.852], [4.992, 0.426, 3.973], [5.937, 8.069, 10.386], [9.946, 6.165, 3.965], [6.529, 1.863, 5.86], [5.219, 6.311, 1.573], [3.071, 4.704, 5.544], [4.889, 7.435, 7.96], [3.581, 8.491, 1.174], [0.864, 5.307, 6.829], [7.105, 3.071, 8.769], [8.542, 4.208, 5.089], [10.12, 7.608, 6.492], [9.032, 4.047, 2.537], [3.401, 9.787, 7.791], [10.459, 0.47, 2.616], [4.098, 0.06, 10.103], [4.552, 2.624, 7.695], [1.885, 9.545, 5.732], [0.506, 5.673, 1.471], [8.483, 9.662, 1.497], [0.131, 6.627, 9.695]], "Si": [[6.35, 4.143, 9.985], [5.895, 2.079, 1.499], [3.29, 1.208, 0.254], [9.68, 4.609, 4.007], [7.192, 5.148, 5.263], [6.399, 1.301, 4.392], [1.879, 9.32, 7.492], [1.12, 1.395, 2.24], [0.088, 6.992, 0.672], [3.71, 3.327, 8.851], [2.091, 4.329, 6.764], [7.62, 9.574, 8.106], [4.747, 9.141, 7.212], [6.284, 7.105, 8.899], [4.523, 7.312, 0.586], [10.054, 0.568, 7.218], [2.957, 8.557, 4.846], [2.228, 9.204, 1.687], [3.056, 5.815, 4.358], [8.111, 0.402, 0.443]]}}, "structure_relaxed_by_dft": {"cubic_cell_side_angstrom": 10.606, "positions_angstrom": {"Al": [[5.761, 10.448, 9.791], [0.964, 2.348, 5.152], [8.861, 5.794, 9.634], [7.244, 3.891, 2.567], [7.786, 8.45, 0.341], [5.732, 6.639, 3.165], [1.428, 1.714, 8.288], [3.536, 0.915, 3.029], [8.932, 10.21, 5.157], [9.763, 3.203, 1.044], [0.824, 10.464, 4.471], [1.383, 4.416, 2.317], [5.793, 9.374, 4.246], [3.23, 6.642, 8.439], [6.13, 2.961, 7.124], [8.532, 6.984, 6.919], [0.335, 6.616, 7.822], [8.807, 2.653, 9.313], [0.154, 7.44, 4.837], [9.975, 9.39, 2.385]], "N": [[6.649, 3.547, 0.91], [4.177, 1.897, 1.583], [9.112, 1.689, 0.255], [4.526, 8.89, 5.522], [0.864, 2.881, 1.557], [0.687, 8.44, 1.402], [8.697, 10.175, 6.993], [1.918, 1.368, 3.828], [7.901, 9.884, 9.756], [2.022, 7.164, 4.658], [10.106, 9.079, 4.185], [6.463, 0.736, 0.639], [6.625, 2.274, 3.089], [1.876, 7.688, 7.89], [6.886, 5.673, 9.534], [7.574, 7.858, 8.178], [10.296, 0.956, 5.508], [2.173, 0.301, 1.316], [0.85, 10.578, 7.978], [2.599, 2.254, 9.614], [5.969, 10.023, 7.958], [1.715, 2.705, 6.777]], "O": [[6.721, 5.208, 3.642], [2.804, 5.031, 2.968], [9.228, 5.751, 7.929], [6.297, 8.262, 3.068], [4.498, 6.51, 4.324], [8.91, 7.078, 0.553], [0.472, 3.8, 4.154], [2.715, 9.432, 3.348], [7.514, 6.684, 5.567], [3.707, 6.549, 10.071], [7.281, 10.44, 4.482], [3.006, 4.76, 8.154], [6.249, 4.519, 6.368], [9.307, 4.159, 10.182], [9.911, 1.966, 8.122], [4.746, 3.977, 9.857], [4.992, 0.423, 3.964], [5.929, 8.061, 10.386], [9.943, 6.165, 3.969], [6.534, 1.856, 5.864], [5.227, 6.282, 1.568], [3.075, 4.699, 5.523], [4.879, 7.444, 7.949], [3.569, 8.451, 1.183], [0.875, 5.31, 6.814], [7.097, 3.064, 8.766], [8.543, 4.207, 5.098], [10.118, 7.606, 6.496], [9.026, 4.043, 2.542], [3.396, 9.8, 7.769], [10.465, 0.454, 2.633], [4.097, 0.051, 10.102], [4.545, 2.625, 7.682], [1.87, 9.542, 5.724], [0.494, 5.655, 1.463], [8.463, 9.662, 1.514], [0.116, 6.622, 9.683]], "Si": [[6.342, 4.136, 9.986], [5.883, 2.076, 1.504], [3.282, 1.205, 0.253], [9.678, 4.608, 4.007], [7.19, 5.147, 5.265], [6.396, 1.297, 4.394], [1.874, 9.319, 7.488], [1.119, 1.396, 2.233], [0.08, 6.984, 0.675], [3.698, 3.318, 8.844], [2.099, 4.324, 6.749], [7.613, 9.561, 8.109], [4.745, 9.155, 7.198], [6.272, 7.095, 8.889], [4.527, 7.29, 0.586], [10.043, 0.57, 7.207], [2.953, 8.561, 4.84], [2.221, 9.192, 1.677], [3.054, 5.82, 4.345], [8.108, 0.406, 0.435]]}}, "run_times": ["melt and quench on the learned potential PET-MAD-S 1.6 (with VASP's single points, to correct its pressure), 6 runs (99 to 101 atoms): 5,955 to 6,715 s each on 4 vCPUs (AMD EPYC).", "r²SCAN+rVV10 relaxation in VASP, 6 runs (99 to 101 atoms): 149 to 371 s each on 16 vCPUs (AMD EPYC, Intel Xeon).", "r²SCAN response to a field in VASP, 4 runs (99 to 101 atoms): 390 to 828 s each on 16 vCPUs (AMD EPYC, Intel Xeon).", "r²SCAN+rVV10 force constants in VASP, 4 runs (99 to 101 atoms): 306 to 423 s each on 16 vCPUs (AMD EPYC, Intel Xeon).", "r²SCAN+rVV10 elastic constants in VASP, 6 runs (99 to 101 atoms): 430 to 1,386 s each on 16 vCPUs (AMD EPYC, Intel Xeon).", "HSE06 levels in VASP, 4 runs (99 to 101 atoms): 88 to 123 s each on 16 vCPUs (AMD EPYC).", "r²SCAN optical spectrum in VASP, 4 runs (99 to 101 atoms): 308 to 731 s each on 16 vCPUs (AMD EPYC, Intel Xeon)."]}